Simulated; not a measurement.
{"formula": "Cs3AgCu2Cl8", "space_group": "C2/m", "property": "magnetic ground state among collinear orders", "method": {"name": "r²SCAN+rVV10", "program": "dft", "known_error": "On insulators without a U in our tests, it told rightly whether a magnet has a net moment or is an antiferromagnet in 124 of 135, missed measured ordered moments by 0.4 μB on average, and gave an order to 9 of 22 that really have none. Its competing phases and elements may have used any of our builds. Put on one zero, their energies agreed within 0.13 meV per atom in nine of ten, but about one magnetic run in fifty ended in another state."}, "notes": ["The moments are spins alone, and a site's is that within a sphere whose radius is about 0.4 of its atom's shortest bond.", "A label such as Cu2 counts that element's sites, in the structure's order.", "r²SCAN binds monovalent Cu in halides too weakly against divalent Cu and the metal, by 0.3 to 0.5 eV for each Cu atom in our tests against measurement. So it makes the real CuCl, CuBr and CuI unstable, and halides with less Cu too stable.", "Without a U, the gap in r²SCAN+rVV10 of a compound with moments on an open d shell can be several times too narrow."], "caution": "Some of these results are doubtful; see the notes after them.", "values": {"magnetic_order": "antiferromagnetic", "kind_of_order_is_decided_in_this_method": false, "net_moment_μB_per_formula_unit": 0.0, "site_moments_μB": {"Ag": [0.18, -0.18], "Cu2": [0.46, -0.46], "Cu1": [0.47, -0.47], "Cl4": [0.06, -0.06], "Cl1": [0.07, -0.07], "Cl6": [0.06, -0.06], "Cl5": [0.09, -0.09], "Cl3": [0.1, -0.1], "Cl2": [0.04, -0.04]}, "list_of_orders_from_another_structure_or_filling": [{"order": "parallel spins", "energy_meV_per_magnetic_atom": 0}, {"order": "spins opposed in none of the Ag–Cu pairs at 4.89 Å, all of the Cu–Cu pairs at 5.73 Å and none at 6.77 Å", "energy_meV_per_magnetic_atom": 0.2}, {"order": "spins opposed in none of the Cu–Cu pairs at 5.73 Å and all at 6.77 Å (no moment on Ag)", "energy_meV_per_magnetic_atom": 4.2}, {"order": "the ground state's order (spins opposed in 1/6 of the Ag–Cu pairs at 4.89 Å, 1/6 of the Cu–Cu pairs at 5.73 Å and 1/3 at 6.77 Å)", "energy_meV_per_magnetic_atom": 5.4}]}, "structure": {"cell": {"a": 22.242, "b": 7.082, "c": 12.267, "beta": 122.42}, "sites": [["Cs", "2a", 0, 0, 0], ["Cs", "2d", 0, 0.5, 0.5], ["Cs", "4i", 0.1829, 0, 0.5177], ["Cs", "4i", 0.3164, 0, 0.9804], ["Ag", "4i", 0.2544, 0, 0.2552], ["Cu", "4i", 0.1061, 0, 0.7802], ["Cu", "4i", 0.3912, 0, 0.7238], ["Cl", "4i", 0.0073, 0, 0.3589], ["Cl", "4i", 0.164, 0, 0.9957], ["Cl", "4i", 0.3415, 0, 0.5086], ["Cl", "4i", 0.4931, 0, 0.1717], ["Cl", "8j", 0.1598, 0.2516, 0.7459], ["Cl", "8j", 0.1635, 0.2473, 0.247]], "relaxed_in": "r²SCAN+rVV10", "starting_structure": "a calculated one from the Alexandria database"}, "ground_state": {"method": "r²SCAN+rVV10", "program": "dft", "energy_above_hull_meV_per_atom": 39}, "notes_on_the_results": {"notes": ["By their coarse meshes of k-points, the list's energies can be several meV off.", "The runs in the list of orders had another structure, spin state or filling of the orbitals than the ground state, so their energies don't measure the coupling of its spins.", "The crystal's relaxation began in space group P-3m1 with 14 atoms in the primitive cell, and didn't keep that symmetry.", "The magnetic order is undecided, since the lowest states are too close to rank with confidence. One of them has a net moment of 2.0 μB per formula unit, and the values are for another. Spins are parallel out to 5.69 Å, and opposed in all of the Cu2–Cu2 pairs at 5.85 Å and in none of the Cu1–Cu1 pairs at 5.89 Å. The spins form (001) layers 5.2 Å apart, two up and two down. The pairs that Cl bridges at over 140° are Ag–Cl–Cu at 4.85 to 4.90 Å (166 to 168°), all parallel; and Ag–Cl–Cu at 4.92 Å (170°), all opposed.", "This is the lowest state found from 14 collinear starts. The list's distances and energies, per Cu, are from rougher runs with fewer k-points, on the structure to which parallel spins first relaxed. With the two compared states relaxed and with the full k-points, this state lies 3.9 meV per Cu below parallel spins. The list leaves out further states, from +4.3 up.", "This order ends lower than in the list, after a relaxation that strains the crystal by up to 1.1% and shifts atoms by up to 0.22 Å.", "Parallel spins gain 6.9 meV per Cu when they are relaxed from this order's own structure. The comparison of the orders is with that state, on a finer k-mesh than the other final runs', on whose own mesh it lies 3.9 meV per Cu above this one."]}}